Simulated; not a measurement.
{"formula": "Nb9O21(PO4)", "space_group": "I-4", "property": "point defect", "of": {"defect": "interstitial O"}, "method": {"name": "HSE06 supercell at one k-point, with the atoms held where r²SCAN left them after a search in PBEsol, and corrected for its size", "program": "VASP 6.6.1, with our DFT code for the band gap and the permittivities, and pydefect 0.10.1 for the correction"}, "notes": ["Charges from +2 to −2 were calculated, in a supercell of 105 atoms whose images lie 11.5 Å apart. There, at one mean-value k-point, away from Γ, VASP relaxed 13 defect structures with PBEsol, and then, with r²SCAN, the best at each charge that the defect held. A relaxation stops, often at its first step in the second functional, once it is predicted to gain under 4 meV more in the first or 8 meV in the second, and that gain is counted. One that runs out of steps may have up to 50 meV left. The size correction (after Kumagai and Oba) uses a static permittivity taken as 49 to over 200 by axis. In our DFT code's perturbation theory with r²SCAN a polar vibration is imaginary, at 150i cm⁻¹, so the crystal has no static permittivity of its own, and that vibration is taken as real and very soft.", "Each charge's spin was chosen at a k-point that splits degenerate levels, and in PBEsol unless another came close there, so a higher one may be the true one. Only its likeliest places were calculated, so a lower one may have been missed. Only the nearest neighbours are listed, so longer bonds may be left out.", "The remaining notes are on the crystal's structure and ground state.", "The gap in r²SCAN is typically 20 to 30% too narrow, by our tests."], "caution": "Some of these results are doubtful; see the notes after them.", "values": {"host_band_gap_eV": 3.69, "stable_charges": [2, 1, 0, -2], "transition_levels": [{"charges": "+2/+1", "above_valence_band_eV": 0.43, "below_conduction_band_eV": 3.26}, {"charges": "+1/0", "above_valence_band_eV": 1.58, "below_conduction_band_eV": 2.11}, {"charges": "0/-2", "above_valence_band_eV": 2.45, "below_conduction_band_eV": 1.23}]}, "structure": {"cell": {"a": 15.671, "c": 3.823}, "sites": [["Nb", "2a", 0, 0, 0], ["Nb", "8g", 0.1093, 0.2181, -0.0068], ["Nb", "8g", 0.1131, 0.6709, -0.0036], ["P", "2c", 0, 0.5, 0.25], ["O", "2b", 0, 0, 0.5], ["O", "8g", 0.0106, 0.7198, -0.0097], ["O", "8g", 0.0508, 0.4352, 0.469], ["O", "8g", 0.053, 0.116, -0.0023], ["O", "8g", 0.1128, 0.252, 0.4912], ["O", "8g", 0.1554, 0.3553, -0.0095], ["O", "8g", 0.1753, 0.7799, 0.0175]], "relaxed_in": "r²SCAN", "starting_structure": "a measured one from the Crystallography Open Database"}, "ground_state": {"method": "r²SCAN", "program": "our DFT code", "energy_above_hull_meV_per_atom": 0, "magnetic_order": "none"}, "notes_on_the_results": {"notes": ["By its imaginary polar vibration the perfect crystal would distort at 0 K, and these numbers are for the undistorted form.", "VASP then ran HSE06 on five of the defect's structures and on the perfect cell, with the atoms held. Those are the states that were stable in r²SCAN or might become so, and the hybrid hasn't tested any other charge. The valence-band top is the perfect cell's highest level, moved by r²SCAN's step from its k-point to the true top, and the gap of 3.7 eV is HSE06's by our DFT code.", "As the Fermi level rises through the gap, the defect's charge goes from +2 to +1, then 0, then −2. (+2/+1) lies 0.43 eV above the valence-band top and 3.26 eV below the conduction-band bottom. (+1/0) lies 1.58 eV above the valence-band top and 2.11 eV below the conduction-band bottom. (0/−2) lies 2.45 eV above the valence-band top and 1.23 eV below the conduction-band bottom. It takes more than one electron at once (negative U), and there the charge −1 lies 0.74 eV higher.", "Counting from the valence-band top, the study from r²SCAN's energies, in the same gap, has (+2/+1) at 0.40 eV; (+1/0) at 1.53 eV; (0/−2) at 2.36 eV.", "At a charge of −2, it has 2 Nb at 1.94 to 2.04 Å and 1 O at 2.31 Å. At a charge of 0, it has 1 O at 1.51 Å, and one O atom has moved 0.8 Å away from it. At a charge of +1, with one unpaired electron and 93% of the atoms' spin on two O, it has 1 O at 1.34 Å. At a charge of +2, it has 2 O at 1.43 to 1.53 Å.", "At a charge of +2, HSE06 leaves a force of 1.2 eV/Å, net of any in the perfect cell, on an atom, so that state might gain up to some tenths of an eV by relaxing.", "In the study in r²SCAN, the last hole at a charge of +2 is bound hardly more deeply, if at all, than one that traps itself in the perfect crystal, which gains 0.69 eV with its self-interaction avoided. So it may belong or pass to the host, and that charge may not be stable. In such a compound of Nb, HSE06's gap may be too wide as well as too narrow, and the levels' depths err with it.", "Another form of this crystal is 1 meV per atom lower, so this one may be unstable to a distortion that this supercell can't hold."], "on_the_method": {"known_error": "This sort of defect wasn't checked systematically, but donors' levels deeper than 0.1 eV were 0.3 eV from measured ones on average, and anion vacancies' 0.5 eV."}}, "run_times": {"this_property": ["Our DFT code, r²SCAN single point (35 atoms, 24 k-points): 21 s on 4 vCPUs (AMD EPYC).", "Our DFT code, HSE06 single point with band energies (35 atoms, 24 k-points, bands at 4 k-points): 5.2 min on 16 vCPUs (AMD EPYC).", "Our DFT code, r²SCAN single point with band energies (35 atoms, 40 k-points, bands at 4 k-points): 15 s on 16 vCPUs (AMD EPYC).", "Our DFT code, r²SCAN DFPT Γ-point phonons, permittivity and Born charges with their ground state (35 atoms, 40 k-points, further k-points of its own for the field's response): 3.6 min on 16 vCPUs (AMD EPYC).", "pydefect, finite-size charge corrections, 17 runs: 2 to 4 s each on 4 vCPUs (AMD EPYC), summing to 56 s.", "Its runs, timed or not, include those on the perfect crystal, and the semilocal search for the defect's structures."]}}